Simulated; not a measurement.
{"formula": "C8H8Cl2CuNO2", "space_group": "P-1", "property": "spin–orbit splittings at the band edges", "method": {"name": "r²SCAN with spin–orbit coupling", "program": "dft", "known_error": "In our tests on 11 semiconductors with no atom heavier than tellurium, r²SCAN's split-off energies were typically 5% under the measured ones (in Carrier and Wei, arXiv:cond-mat/0403409), while its gaps are usually too narrow, and its spin splittings have had only one test against measurement (Sakano et al., arXiv:1205.3005)."}, "notes": ["The bands, and so the gap, were made self-consistent with spin–orbit coupling, with no atom moved.", "The crystal has an inversion, which with time reversal keeps every level twofold, so no band's spins are split.", "Coordinates of k are in the reciprocal axes of the conventional cell.", "The remaining notes are on the crystal's structure and ground state.", "r²SCAN binds monovalent Cu in halides too weakly against divalent Cu and the metal, by 0.3 to 0.5 eV for each Cu atom in our tests against measurement. So it makes the real CuCl, CuBr and CuI unstable, and halides with less Cu too stable.", "r²SCAN+rVV10 puts Cu's and Ag's filled d levels too high, so such a compound's gap is typically 0.6 to 1.1 eV too narrow, and can close."], "values": {"r²SCAN_gap_without_the_coupling_eV": 1.7, "r²SCAN_gap_with_the_coupling_eV": 1.69, "valence_top_at": "near k = (0.29, −0.17, 0.25)", "conduction_bottom_at": "near k = (0, 0.23, −0.23)", "valence_spin_splitting_meV": 0, "valence_spin_splitting_coefficient_α_eV_Å": 0, "conduction_spin_splitting_meV": 0, "conduction_spin_splitting_coefficient_α_eV_Å": 0}, "structure": {"cell": {"a": 7.126, "b": 8.702, "c": 8.615, "alpha": 77.58, "beta": 73.32, "gamma": 70.23}, "sites": [["N", "2i", 0.0536, 0.306, 0.3152], ["H", "2i", 0.0152, 0.043, 0.8401], ["H", "2i", 0.0805, 0.4013, 0.35], ["H", "2i", 0.1596, 0.3982, 0.7491], ["H", "2i", 0.2106, 0.7528, 0.918], ["H", "2i", 0.224, 0.8976, 0.3419], ["H", "2i", 0.2654, 0.1377, 0.4349], ["H", "2i", 0.3416, 0.482, 0.995], ["H", "2i", 0.4378, 0.9436, 0.9242], ["Cu", "2i", 0.5017, 0.5351, 0.3117], ["C", "2i", 0.005, 0.0576, 0.2025], ["C", "2i", 0.081, 0.654, 0.781], ["C", "2i", 0.1038, 0.7813, 0.8413], ["C", "2i", 0.1389, 0.0226, 0.3045], ["C", "2i", 0.1619, 0.1512, 0.3589], ["C", "2i", 0.1973, 0.4817, 0.8041], ["C", "2i", 0.3245, 0.4118, 0.9126], ["C", "2i", 0.3987, 0.2313, 0.9487], ["O", "2i", 0.3548, 0.1364, 0.8868], ["O", "2i", 0.4844, 0.8186, 0.9453], ["Cl", "2i", 0.1805, 0.6259, 0.2806], ["Cl", "2i", 0.494, 0.7049, 0.5123]], "relaxed_in": "r²SCAN+rVV10", "starting_structure": "a measured one from the Crystallography Open Database"}, "ground_state": {"method": "r²SCAN+rVV10", "program": "dft", "energy_above_hull_meV_per_atom": 184, "magnetic_order": "none"}, "notes_on_the_results": {"notes": ["Without the coupling, neither edge is a threefold level that lies clear of the other bands, so no split-off energy is given."]}, "run_times": {"this_property": ["r²SCAN single point, 2 runs (44 atoms): 12 s (36 k-points) and 18 s (96 k-points) on 16 vCPUs (AMD EPYC).", "r²SCAN single point with band energies, 3 runs (44 atoms, 36 k-points): from 11 s (bands at 15 k-points) to 19 s (bands at 91 k-points) on 16 vCPUs (AMD EPYC), summing to 43 s.", "r²SCAN+SOC single point with band energies (44 atoms, 36 k-points, with a search for the band edges over many further k-points): 26 s on 16 vCPUs (AMD EPYC).", "Together these used 26 vCPU-minutes."]}}